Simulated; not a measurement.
{"formula": "Cu3NiBr8", "space_group": "C2/m", "property": "orbital make-up of the electronic states", "method": {"name": "r²SCAN+U+rVV10 (U = 3 eV on Cu and 2.4 eV on Ni), with Löwdin's projections of the states", "program": "our DFT code", "known_error": "In our tests on eleven compounds of Cr to Ni, VASP's U, which acts on other orbitals than our DFT code's, gave the d states 1 to 9 points more of the valence edge, in one made the lowest empty state another band's, and moved the d states' centre up by up to 0.4 eV and the anion's p down by up to 0.6 in the five where those were compared, while another choice of orbitals often changes a share by 10 to 60% of itself."}, "notes": ["Our DFT code projects the states on free atoms' orbitals, made orthogonal by Löwdin's method, and our own script averages over energy, so counts and shares are approximate.", "A shell's centre is the mean energy of the middle 80% of its filled states, over all its element's atoms, and its marks are the means around their 10% and 90% points. Its count includes its share of the bonds, so a formally empty shell has one too.", "Energies are from the valence-band top, and states are counted down to −12 eV, or −17 for Br 4p. A shell may have gaps between its marks, so its centre is a mean and needn't be a level. Weight in a distant band can pull a mark far out, and the centre too.", "The U lowers the filled states of the shell that it acts on and raises the empty ones, so these figures depend on its size.", "The shares of the highest filled and the lowest empty state are means over any states that are degenerate with them. Those within 0.3 eV can differ, since a flatter band nearby can outweigh that state.", "The rest of the states lies in shells that aren't named, such as most elements' outer s, or in no orbital, as between the atoms. Most metals' empty p shells aren't projected on, so their neighbours' counts and shares take in part of that weight.", "These states are calculated without spin–orbit coupling, which would split Br 4p.", "The remaining notes are on the crystal's structure and ground state.", "In our tests on five chlorides and bromides, the gap in r²SCAN with a U was up to 1.5 eV too narrow.", "r²SCAN+U+rVV10 can choose the wrong magnetic order, or give one to a crystal that really has none.", "Where Cu is beyond divalent, the gap and the moments can be false: r²SCAN with a U gave both to LaCuO₃, whose films are paramagnetic metals (Wang et al., arXiv:2504.07369, 2025)."], "caution": "The crystal's structure or ground state is in some doubt; see the notes after the results.", "values": {"filled_shells": {"Cu 3d": {"electrons_per_atom": 9.5, "centre_eV": -3.56, "lower_mark_eV": -5.0, "upper_mark_eV": -2.0}, "Ni 3d": {"electrons_per_atom": 8.3, "centre_eV": -3.64, "lower_mark_eV": -5.4, "upper_mark_eV": -1.9}, "Br 4p": {"electrons_per_atom": 5.4, "centre_eV": -2.33, "lower_mark_eV": -4.6, "upper_mark_eV": -0.6}}, "shares_within_0.3_eV_of_the_valence_band_top_percent": {"Br 4p": 85, "Cu 3d": 12, "Ni 3d": 2, "the rest": 1}, "shares_within_0.3_eV_of_the_conduction_band_bottom_percent": {"Br 4p": 54, "Cu 3d": 44, "the rest": 2}, "shares_of_the_highest_filled_state_percent": {"Br 4p": 87, "Cu 3d": 9, "Ni 3d": 3, "the rest": 1}, "shares_of_the_lowest_empty_state_percent": {"Br 4p": 50, "Cu 3d": 47, "the rest": 2}}, "structure": {"cell": {"a": 13.582, "b": 7.053, "c": 7.185, "beta": 122.08}, "sites": [["Cu", "2a", 0, 0, 0], ["Cu", "4e", 0.25, 0.25, 0], ["Ni", "2b", 0, 0.5, 0], ["Br", "4i", 0.2583, 0, 0.2397], ["Br", "4i", 0.2652, 0, 0.7759], ["Br", "8j", 0.005, 0.2437, 0.2445]], "relaxed_in": "r²SCAN+U+rVV10 (U = 3 eV on Cu and 2.4 eV on Ni)", "starting_structure": "a calculated one from the Alexandria database"}, "ground_state": {"method": "r²SCAN+U+rVV10", "program": "our DFT code", "energy_above_hull_meV_per_atom": 15, "magnetic_order": "antiferromagnetic"}, "notes_on_the_results": {"notes": ["The remaining notes are on the crystal's structure and ground state.", "In its magnetic order, a distortion shifts atoms by up to 0.01 Å, which is averaged out in the structure that is given.", "The electrons with a U may settle in several states, and this is the lowest that a search found in this cell."]}, "run_times": {"this_property": ["Our DFT code, r²SCAN+U+rVV10 single point with density of states (24 atoms, 48 k-points, 384-point k-mesh for the density of states, spin-polarised): 6.3 min on 16 vCPUs (Intel Xeon)."]}}